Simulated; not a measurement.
{"formula": "Sr2NiCu3Ge4", "space_group": "P-4m2", "property": "plasma frequency and Fermi velocity", "method": {"name": "r²SCAN", "program": "The DFT code and BoltzTraP2 26.3.1", "known_error": "In our tests on 28 metals, its plasma frequencies missed the measured ones by 13% in the median and were mostly too high, most of all in the magnets Fe and FeSn, at 1.7 and 2.6 times the measured."}, "notes": ["BoltzTraP2 interpolated the bands from 720 irreducible k-points. The sums over the Fermi surface are at 300 K, without spin–orbit coupling. The plasma frequency is Drude's, unscreened. All electrons are taken to have one mean free path λ, which isn't calculated. Correlations that make electrons heavier are left out."], "structure": {"cell": {"a": 4.243, "c": 10.085}, "sites": [["Sr", "2g", 0, 0.5, 0.2462], ["Ni", "1a", 0, 0, 0], ["Cu", "1b", 0.5, 0.5, 0], ["Cu", "2g", 0, 0.5, 0.6315], ["Ge", "1c", 0.5, 0.5, 0.5], ["Ge", "1d", 0, 0, 0.5], ["Ge", "2g", 0, 0.5, 0.8826]], "relaxed_in": "r²SCAN", "starting_structure": "a calculated one from the Alexandria database"}, "values": {"plasma_frequency_eV": 5.17, "rms_fermi_velocity_1e5_m_per_s": 6.56, "resistivity_times_mean_free_path_1e-16_ohm_m2": 12.9, "lowest_plasma_frequency_eV": 2.71, "highest_plasma_frequency_eV": 6.03, "resistivity_times_mean_free_path_along_best_axis_1e-16_ohm_m2": 9.69, "resistivity_times_mean_free_path_along_worst_axis_1e-16_ohm_m2": 37.8}, "ground_state": {"method": "r²SCAN", "program": "dft", "energy_above_hull_meV_per_atom": 52, "magnetic_order": "none"}, "notes_on_the_results": {"notes": ["The plasma frequency is 6.03 eV in the ab plane and 2.71 along c, with a root mean square of 5.17. On their own k-mesh, these sums have 0.43 states per eV and atom at the Fermi level.", "The resistivity times λ is 9.69 × 10⁻¹⁶ Ω m² in the ab plane and 37.8 along c, with a harmonic mean of 12.9."]}, "run_times": {"this_property": ["r²SCAN single point with band energies (10 atoms, 256 k-points, bands at 50 k-points): 32 s on 4 vCPUs (AMD EPYC).", "r²SCAN single point with band energies, 6 runs (10 atoms, 256 k-points): from 12 s (bands at 126 k-points) to 37 s (bands at 320 k-points) on 16 vCPUs (AMD EPYC), summing to 2.8 min.", "BoltzTraP2, band interpolation and Boltzmann transport, 4 runs (10 atoms, 6 bands): from 7 s (50 irreducible k-points) to 11 s (720 irreducible k-points) on 4 vCPUs (AMD EPYC), summing to 33 s.", "Together these used 49 vCPU-minutes."]}}